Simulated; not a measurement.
{"formula": "SiH2ClF", "space_group": "Cmc2_1", "property": "refractive index and optical absorption", "method": {"name": "r²SCAN+rVV10 by independent particles, moved to HSE06's gap, without excitons, local fields, phonons or spin–orbit coupling", "program": "dft", "known_error": "In our tests on three crystals of molecules or rare-gas atoms the refractive index was 6 to 9% too high, partly because their relaxed cells are denser than the measured ones."}, "notes": ["The onsets rest on HSE06's gap, which is too narrow in such crystals, and leave out excitons, which lower a real edge and so take back much of that error, or reverse it. In our two tests, that gap lay 0.3 and 0.4 eV above the measured edge of absorption.", "Coordinates of k are in the reciprocal axes of the conventional cell.", "The remaining notes are on the crystal's structure and ground state.", "In a crystal of molecules, the gap in r²SCAN+rVV10 was typically 35 to 45% narrower than by G₀W₀ in our tests."], "values": {"refractive_index_at_long_wavelengths": 1.55, "electronic_permittivity": 2.42, "refractive_index_at_589_nm": 1.57, "refractive_index_at_589_nm_by_polarisation": {"along a": 1.54, "along b": 1.64, "along c": 1.52}, "birefringence_at_long_wavelengths": 0.113, "birefringence_at_589_nm": 0.121, "abbe_number": 54, "onset_of_direct_absorption_at_1_per_μm_eV": 7.23, "onset_above_band_gap_eV": 0.52, "onset_of_direct_absorption_at_10_per_μm_eV": 8.07, "direct_absorption_at_589_nm_per_μm": 0, "efficiency_of_an_ideal_solar_cell_0.5_μm_thick_by_direct_absorption_percent": 0.0}, "structure": {"cell": {"a": 6.855, "b": 10.158, "c": 4.568}, "sites": [["Si", "4a", 0, 0.1649, 0], ["H", "8b", 0.1815, 0.1059, 0.1095], ["Cl", "4a", 0, 0.3619, 0.0901], ["F", "4a", 0, 0.1505, 0.6506]], "relaxed_in": "r²SCAN+rVV10", "starting_structure": "a calculated one, made by putting other elements into a structure from the Materials Project or the Crystallography Open Database and relaxing it with the learned potential PET-OMat"}, "ground_state": {"method": "r²SCAN+rVV10", "program": "dft", "energy_above_hull_meV_per_atom": 18, "magnetic_order": "none"}, "notes_on_the_results": {"notes": ["Every transition is moved up by 0.92 eV, which makes the least direct gap 7.06 eV, as in HSE06. The band gap in HSE06 is 6.71 eV, and without phonons nothing is absorbed between the two.", "The transition across r²SCAN+rVV10's least direct gap, at a point near k = (0, 1, 0.4), is forbidden or nearly so: its Kane energy 2|p|²/m is under 0.01 eV. The first transition at that point whose mean Kane energy is 1 eV or more lies 0.20 eV higher.", "Some polarisation reaches 1 per μm at 7.16 eV, and at 7.81 eV all of them do, a spread of 0.66 eV. By axis, it is first reached at 7.16 eV along a, 7.70 eV along b and 7.81 eV along c.", "Up to 14 eV, the mean ε₂, smoothed by 0.1 eV, has peaks of 4.2 at 9.7 eV, 4.2 at 10.8 eV and 3.1 at 13.0 eV."]}, "run_times": {"this_property": ["HSE06 single point with band energies (10 atoms, 36 k-points, bands at 4 k-points): 9 s on 16 vCPUs (Intel Xeon).", "r²SCAN+rVV10 single point with independent-particle optics (10 atoms, 96 k-points, 24-point k-mesh for the optics, 56 bands, k·p interpolation between the k-points): 41 s on 4 vCPUs (Intel Xeon).", "r²SCAN+rVV10 single point with independent-particle optics (10 atoms, 96 k-points, 1 k-point for the optics, 23 empty bands): 24 s on 4 vCPUs (Intel Xeon).", "Together these used 6.7 vCPU-minutes."]}}